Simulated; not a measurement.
{"material": "amorphous SiO₂/largely crystalline HfO₂ with an oxide layer of U", "family": "dipole layers between amorphous silica and largely crystalline hafnia", "design": {"dopant": "U", "codopant": null, "share": 50}, "added_cations_1e14_per_cm2": {"U": 7.26}, "method": "Learned potentials made this structure. NEP89 quenched the two films, and PET-MAD relaxed them, and then, with every mass set to 25 u, melted the middle of the stack at 5000 K, held it at 3200 K for 4.5 ps, cooled it to 1400 K in 9 ps and then to 100 K, and relaxed it. r²SCAN at 500 eV (PAW, Γ point, dipole correction) then relaxed it for up to 12 steps, towards 0.12 eV/Å. Atoms tagged 0 stayed where the potentials put them, and those tagged 2 moved as one body. The undoped stacks' and crystalline oxides' values were calculated beforehand in the DFT code, with the same PAW files. A threshold shift is the vacuum step of a blank, which is the same stack with a layer of HfO₂, less this stack's.", "check_against_measurements": "This method missed its check: for six elements, differences between mean shifts were 0.32 V off, where 0.25 was allowed and predicting no change gives 0.44. That supports a large change's direction, and not its size. The other quantities are unchecked. No measured shift was compared for U.", "limits": "There is no silicon channel, gate metal or fixed charge, and the layer was put at the interface by hand. The potentials have no explicit long-range electrostatics. PET-MAD's energies favour large dipoles more than r²SCAN's do, so it probably exaggerates differences between layers. The slab's free faces can set its gap. The melt's height is fixed by an assumed volume for each oxide, which the added thickness mostly repeats.", "note": "This is one small glass. Its step scatters from glass to glass by 0.6 to 1.2 V, depending on the layer, so only the mean of many is a prediction. A state's shares are as the DFT code divides it among the atoms, and another division would give other shares.", "zero_of_the_shifts": "The blank only adds HfO₂ to HfO₂, which should shift nothing, yet its vacuum step lies 0.26 ± 0.05 V from that of the stack with no layer, for an unknown cause. So the zero of these shifts is unsure by about that much, and those from the blank were mostly more negative than the measured ones.", "threshold_shift_of_all_cells_V": {"mean": -0.264, "standard_error": 0.067, "cells": 119, "mean_from_the_stack_with_no_layer": -0.005}, "r2SCAN": {"vacuum_step_hafnia_less_silica_eV": -0.829, "slab_gap_eV": 1.527, "highest_filled_state_shares": {"O": 0.77, "Si": 0.0, "Hf": 0.02, "U": 0.21}, "lowest_empty_state_shares": {"O": 0.11, "Si": 0.0, "Hf": 0.0, "U": 0.89}, "threshold_shift_V": -0.798, "largest_force_left_eV_per_angstrom": 1.621, "dopants": {"U": {"effective_coordination_number": 4.4, "oxygen_bond_angstrom": 2.004, "share_of_its_oxygens_on_Si": 0.27, "share_of_its_oxygens_on_Hf": 0.3}}, "Si_O_Si_bridges": 43, "oxygens_on_one_Si": 10, "O_O_bonds": 0}, "structure_from_the_learned_potentials": {"cell_angstrom": [10.5, 10.5, 31.0], "elements": "O O O Si O Si Si Si O O O O O O Si O Si Si O O O O O O Si O Si O O Si Si Si O Si O O O Si Si O O O O O O O O Si O O O Si O Si O O O O O O Si O Si O Si O Si O Si O Si O O O O O O O Hf O O O O O O Hf Hf Hf O Hf O Hf O O Hf O O O O O O O O O O Hf O O Hf O O O O Hf O Hf Hf O O O O Hf O Hf O O Hf O O O Hf Hf O O Hf Hf Hf Hf O Hf Hf O O Hf O O O U O O O O O O O O O O O O U O O U O O O U U U U O U O O O", "tags": "10100011111111100111100011000101010111110011101110101110000000100111000011211211212212221111122212121121122211221111222221211221111121222221222111111111111111111111111111111111", "positions_angstrom": [[8.337, 8.26, 9.892], [4.009, 0.845, 6.025], [1.791, 1.575, 14.767], [4.506, 9.771, 6.14], [3.148, 3.468, 6.492], [2.521, 4.906, 7.089], [3.18, 5.218, 10.066], [8.241, 1.985, 9.945], [8.373, 2.006, 13.545], [9.967, 5.678, 10.938], [6.195, 1.889, 19.693], [10.129, 4.879, 13.696], [1.878, 6.151, 10.246], [2.271, 7.595, 14.801], [9.29, 0.95, 16.785], [4.399, 2.02, 8.385], [7.486, 9.611, 6.331], [3.562, 2.678, 11.783], [4.264, 3.41, 13.038], [2.397, 1.675, 12.236], [8.554, 0.832, 11.062], [7.993, 0.663, 6.19], [10.472, 0.589, 6.575], [8.596, 8.468, 5.917], [4.849, 6.949, 12.065], [7.532, 5.714, 10.055], [9.773, 7.464, 6.473], [3.448, 8.718, 5.429], [9.188, 4.302, 8.602], [1.577, 0.841, 13.337], [3.411, 1.947, 7.088], [8.877, 4.808, 10.11], [0.634, 7.739, 5.583], [8.833, 9.196, 14.728], [2.069, 1.305, 7.746], [1.954, 9.747, 13.307], [1.225, 7.069, 12.639], [8.98, 0.77, 12.643], [0.687, 6.734, 11.127], [6.69, 2.118, 9.573], [2.666, 6.396, 6.381], [0.243, 10.16, 8.97], [0.061, 0.914, 12.796], [2.948, 3.756, 10.714], [5.66, 4.101, 18.309], [9.349, 5.873, 6.4], [5.647, 10.232, 9.755], [2.333, 8.183, 13.291], [0.282, 8.198, 10.596], [8.902, 1.745, 8.468], [4.595, 1.723, 11.006], [9.834, 4.478, 7.114], [4.381, 5.915, 10.894], [5.279, 1.343, 9.616], [8.669, 3.345, 10.77], [1.863, 9.152, 7.269], [10.144, 7.732, 8.05], [6.03, 9.548, 5.558], [9.42, 3.087, 6.308], [0.948, 4.583, 7.263], [9.185, 1.55, 6.868], [3.348, 5.159, 8.446], [7.03, 7.236, 10.156], [7.209, 9.273, 7.894], [2.166, 7.961, 6.154], [8.481, 9.86, 13.278], [9.911, 8.702, 9.348], [6.281, 7.576, 11.555], [1.078, 0.036, 7.63], [4.611, 9.432, 7.738], [5.838, 8.989, 8.692], [5.655, 7.423, 9.081], [6.349, 7.102, 18.129], [6.975, 4.304, 13.782], [1.612, 4.242, 25.519], [6.38, 5.755, 16.1], [8.744, 7.917, 17.992], [4.051, 0.733, 25.569], [9.712, 4.234, 20.257], [0.49, 4.297, 21.932], [1.647, 2.495, 23.562], [8.223, 5.977, 19.787], [1.611, 0.742, 25.515], [6.864, 7.736, 25.52], [5.897, 9.364, 19.862], [5.489, 4.236, 24.046], [0.24, 4.239, 24.043], [8.157, 5.985, 25.143], [2.946, 4.403, 21.416], [9.705, 0.896, 20.156], [10.036, 0.769, 18.172], [7.116, 2.5, 21.448], [0.292, 5.994, 19.95], [4.054, 4.235, 25.57], [5.488, 0.734, 24.047], [9.301, 0.738, 25.571], [4.642, 0.883, 18.098], [1.649, 9.487, 23.561], [2.36, 1.354, 17.459], [9.304, 4.237, 25.569], [9.548, 10.348, 15.62], [0.414, 7.785, 21.884], [9.62, 2.49, 23.753], [3.02, 7.796, 21.745], [5.104, 6.213, 13.452], [8.155, 9.485, 25.145], [9.625, 9.49, 23.756], [4.372, 2.485, 23.756], [7.205, 9.513, 21.463], [8.223, 7.708, 21.598], [6.899, 5.987, 23.56], [9.623, 5.987, 23.75], [5.702, 0.695, 21.901], [4.456, 7.73, 20.304], [5.721, 7.77, 21.926], [1.743, 6.076, 21.408], [8.154, 2.487, 25.146], [4.373, 9.484, 23.753], [6.9, 9.481, 23.562], [6.863, 4.239, 25.516], [1.613, 7.736, 25.513], [4.518, 0.672, 20.198], [1.65, 5.984, 23.557], [9.607, 7.711, 20.097], [0.79, 8.898, 19.622], [4.374, 5.985, 23.753], [0.238, 0.74, 24.046], [2.783, 4.059, 17.985], [0.468, 0.581, 21.759], [3.297, 9.424, 19.697], [1.824, 9.435, 21.35], [2.023, 2.548, 21.416], [9.305, 7.735, 25.566], [8.247, 0.77, 21.732], [0.24, 7.736, 24.041], [5.492, 7.734, 24.046], [2.904, 5.984, 25.142], [2.903, 2.486, 25.144], [4.053, 7.734, 25.57], [6.971, 5.899, 21.476], [2.905, 9.483, 25.144], [6.897, 2.485, 23.563], [6.86, 0.736, 25.516], [3.99, 4.503, 19.592], [1.169, 4.324, 15.649], [8.625, 9.598, 19.914], [5.805, 4.122, 21.911], [7.144, 8.978, 17.618], [7.198, 3.309, 16.252], [2.962, 0.661, 21.565], [9.753, 2.366, 16.093], [0.617, 2.618, 20.008], [9.86, 7.942, 14.516], [5.434, 5.937, 20.148], [5.532, 9.45, 16.995], [0.827, 6.876, 16.875], [7.575, 8.649, 15.551], [7.67, 0.761, 17.14], [3.675, 8.046, 12.373], [8.586, 2.526, 19.976], [8.746, 3.66, 14.732], [1.133, 9.597, 16.911], [9.032, 5.395, 15.822], [0.438, 6.284, 15.078], [8.893, 4.314, 18.151], [8.293, 4.286, 21.694], [2.964, 6.308, 19.745], [2.135, 2.841, 16.491], [5.181, 4.503, 14.64], [7.475, 5.484, 17.685], [5.91, 2.164, 17.516], [3.593, 4.938, 15.412], [2.253, 8.496, 17.654], [4.622, 2.622, 15.991], [3.735, 7.508, 17.751], [3.628, 2.513, 20.058]]}, "structure_after_r2SCAN": {"cell_angstrom": [10.5, 10.5, 31.0], "elements": "O O O Si O Si Si Si O O O O O O Si O Si Si O O O O O O Si O Si O O Si Si Si O Si O O O Si Si O O O O O O O O Si O O O Si O Si O O O O O O Si O Si O Si O Si O Si O Si O O O O O O O Hf O O O O O O Hf Hf Hf O Hf O Hf O O Hf O O O O O O O O O O Hf O O Hf O O O O Hf O Hf Hf O O O O Hf O Hf O O Hf O O O Hf Hf O O Hf Hf Hf Hf O Hf Hf O O Hf O O O U O O O O O O O O O O O O U O O U O O O U U U U O U O O O", "tags": "10100011111111100111100011000101010111110011101110101110000000100111000011211211212212221111122212121121122211221111222221211221111121222221222111111111111111111111111111111111", "positions_angstrom": [[8.31, 8.213, 9.898], [4.009, 0.845, 6.025], [1.616, 1.446, 14.529], [4.506, 9.771, 6.14], [3.148, 3.468, 6.492], [2.521, 4.906, 7.089], [3.106, 5.164, 10.039], [8.199, 1.937, 9.918], [8.124, 1.657, 13.339], [9.939, 5.614, 10.979], [5.819, 1.057, 19.214], [9.987, 4.58, 13.808], [1.841, 6.129, 10.247], [2.341, 7.602, 14.859], [9.06, 0.562, 16.478], [4.399, 2.02, 8.385], [7.486, 9.611, 6.331], [3.277, 2.478, 11.528], [4.091, 3.185, 12.767], [2.088, 1.536, 11.984], [8.481, 0.665, 10.89], [7.993, 0.663, 6.19], [10.472, 0.589, 6.575], [8.596, 8.468, 5.917], [4.822, 6.737, 12.082], [7.513, 5.654, 10.046], [9.773, 7.464, 6.473], [3.448, 8.718, 5.429], [9.188, 4.302, 8.602], [1.403, 0.642, 13.158], [3.411, 1.947, 7.088], [8.861, 4.752, 10.119], [0.634, 7.739, 5.583], [8.583, 8.86, 14.457], [2.069, 1.305, 7.746], [1.957, 9.61, 13.157], [1.205, 6.949, 12.67], [8.801, 0.461, 12.474], [0.649, 6.685, 11.154], [6.633, 2.115, 9.611], [2.666, 6.396, 6.381], [0.243, 10.16, 8.97], [-0.125, 0.531, 12.68], [2.756, 3.663, 10.56], [5.69, 3.409, 18.256], [9.349, 5.873, 6.4], [5.676, 10.205, 9.763], [2.314, 8.044, 13.294], [0.252, 8.152, 10.61], [8.902, 1.745, 8.468], [4.398, 1.54, 10.895], [9.834, 4.478, 7.114], [4.35, 5.746, 10.878], [5.254, 1.289, 9.583], [8.652, 3.275, 10.758], [1.863, 9.152, 7.269], [10.144, 7.732, 8.05], [6.03, 9.548, 5.558], [9.42, 3.087, 6.308], [0.948, 4.583, 7.263], [9.185, 1.55, 6.868], [3.348, 5.159, 8.446], [7.012, 7.179, 10.162], [7.209, 9.273, 7.894], [2.166, 7.961, 6.154], [8.252, 9.526, 13.009], [9.898, 8.689, 9.358], [6.244, 7.391, 11.591], [1.078, 0.036, 7.63], [4.611, 9.432, 7.738], [5.838, 8.989, 8.692], [5.655, 7.423, 9.081], [5.99, 6.704, 17.376], [6.944, 4.073, 13.51], [1.076, 3.7, 25.15], [5.329, 4.901, 15.945], [8.352, 7.313, 17.686], [3.515, 0.191, 25.2], [9.275, 3.686, 19.922], [-0.02, 3.796, 21.575], [1.112, 1.953, 23.193], [7.932, 5.494, 19.532], [1.075, 0.2, 25.146], [6.328, 7.194, 25.15], [5.405, 8.757, 19.45], [4.953, 3.694, 23.676], [-0.295, 3.696, 23.674], [7.621, 5.443, 24.774], [2.487, 3.809, 21.244], [9.326, 0.312, 19.819], [9.719, 0.192, 17.856], [6.686, 1.906, 21.044], [-0.079, 5.496, 19.583], [3.518, 3.693, 25.2], [4.953, 0.192, 23.678], [8.766, 0.196, 25.202], [3.838, 0.631, 17.699], [1.114, 8.944, 23.192], [1.336, 1.712, 17.382], [8.769, 3.695, 25.2], [9.401, 9.955, 15.335], [-0.057, 7.218, 21.534], [9.084, 1.948, 23.384], [2.515, 7.282, 21.334], [4.981, 5.883, 13.435], [7.619, 8.942, 24.776], [9.089, 8.948, 23.386], [3.836, 1.942, 23.387], [6.665, 8.996, 21.093], [7.768, 7.258, 21.231], [6.363, 5.445, 23.191], [9.087, 5.445, 23.381], [5.218, 0.157, 21.501], [3.956, 7.192, 19.891], [5.214, 7.188, 21.548], [1.328, 5.496, 21.072], [7.618, 1.945, 24.777], [3.838, 8.942, 23.384], [6.364, 8.939, 23.193], [6.328, 3.697, 25.147], [1.077, 7.193, 25.144], [3.98, 0.109, 19.814], [1.114, 5.441, 23.188], [9.266, 7.259, 19.796], [0.101, 8.791, 19.465], [3.838, 5.442, 23.384], [-0.298, 0.198, 23.677], [3.148, 3.624, 17.713], [-0.002, 0.119, 21.506], [2.791, 8.938, 19.331], [1.331, 8.944, 21.066], [1.565, 1.986, 21.123], [8.769, 7.193, 25.197], [7.782, 0.196, 21.362], [-0.295, 7.194, 23.672], [4.956, 7.192, 23.677], [2.369, 5.442, 24.772], [2.368, 1.944, 24.775], [3.518, 7.192, 25.201], [6.601, 5.46, 21.122], [2.369, 8.941, 24.774], [6.361, 1.943, 23.194], [6.325, 0.193, 25.147], [3.884, 3.915, 19.624], [0.398, 4.522, 16.258], [7.985, 9.109, 19.425], [5.261, 3.599, 21.321], [6.915, 8.656, 17.411], [6.741, 2.749, 15.784], [2.509, 0.108, 21.266], [9.414, 2.031, 15.826], [0.15, 2.071, 19.736], [9.532, 7.545, 14.269], [5.306, 5.57, 19.557], [5.335, 9.439, 16.851], [0.462, 7.154, 16.754], [7.297, 8.438, 15.326], [7.43, 0.404, 16.811], [3.692, 7.848, 12.434], [8.164, 1.953, 19.627], [8.377, 3.322, 14.567], [1.517, 9.859, 16.365], [8.328, 5.189, 15.662], [0.024, 5.992, 15.194], [8.331, 3.815, 17.827], [7.778, 3.726, 21.32], [2.748, 5.586, 19.583], [2.054, 2.82, 16.166], [4.861, 4.027, 14.379], [7.037, 5.108, 17.537], [5.485, 1.578, 17.193], [2.732, 4.185, 14.87], [2.317, 8.436, 16.999], [4.29, 2.19, 15.592], [3.373, 7.047, 17.595], [3.254, 1.971, 19.863]]}, "run_times": ["melt and quench of 2 cells with the learned potential PET-MAD, 64 runs (176 atoms): 2,322 to 5,152 s each on 4 vCPUs (AMD EPYC, Intel Xeon).", "r²SCAN relaxation, 127 runs (176 atoms): 468 to 9,899 s each on 16 vCPUs (AMD EPYC, Intel Xeon).", "HSE06 single point, 4 runs (176 atoms): 691 to 1,403 s each on 16 vCPUs (AMD EPYC, Intel Xeon)."]}